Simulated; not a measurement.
{"formula": "Y2Ru4Ge3P", "space_group": "P4mm", "property": "relaxed structure and formation energy", "method": {"name": "r²SCAN", "program": "dft", "known_error": "On alloys and other crystals with few anions or none in our tests, it missed measured formation enthalpies by 0.05 eV per atom and volumes by 1.5% on average. Its competing phases and elements may have used any of our builds. Put on one zero, their energies agreed within 0.13 meV per atom in nine of ten, but about one magnetic run in fifty ended in another state."}, "notes": ["A learned potential took the relaxation's first steps, and DFT finished it. No distortion of lower symmetry was looked for, except any that an order of spins or orbitals brings, so the crystal may be unstable against one.", "The hull is built from a list of measured and predicted phases of these elements, in the same method. Most of those were relaxed by a learned potential and then loosely by DFT, which in a few left the potential's cell as it was.", "In our tests the cohesive energies of 22 transition metals missed by 0.4 eV per atom on average, and a compound carries its elements' errors in proportion.", "The states at the Fermi level are averaged over about 0.1 eV.", "A label such as Y1 counts that element's sites, in the structure's order.", "Our list of phases has no other structure of this formula, so none was compared."], "structure": {"cell": {"a": 4.175, "c": 9.799}, "sites": [["Y", "1a", 0, 0, 0], ["Y", "1b", 0.5, 0.5, 0.493], ["Ru", "2c", 0.5, 0, 0.2439], ["Ru", "2c", 0.5, 0, 0.7582], ["Ge", "1a", 0, 0, 0.3679], ["Ge", "1a", 0, 0, 0.6284], ["Ge", "1b", 0.5, 0.5, 0.1194], ["P", "1b", 0.5, 0.5, 0.8619]], "relaxed_in": "r²SCAN", "before_relaxation": {"source": "a guess, made by putting other elements into another crystal's structure, and relaxing or resizing it with learned potentials", "space_group": "P4mm", "cell": {"a": 4.166, "c": 9.86}, "sites": [["Y", "1a", 0, 0, 0], ["Y", "1b", 0.5, 0.5, 0.4932], ["Ru", "2c", 0.5, 0, 0.2439], ["Ru", "2c", 0.5, 0, 0.7575], ["Ge", "1a", 0, 0, 0.3677], ["Ge", "1a", 0, 0, 0.6306], ["Ge", "1b", 0.5, 0.5, 0.1198], ["P", "1b", 0.5, 0.5, 0.862]]}}, "values": {"formation_energy_eV_per_atom": -0.836, "energy_above_hull_meV_per_atom": 1, "cohesive_energy_eV_per_atom": 5.68, "band_gap_eV": 0.0, "states_at_fermi_level_per_eV_per_atom": 0.43, "unenhanced_sommerfeld_coefficient_mJ_per_K2_per_mol_of_atoms": 1.02, "density_g_per_cm3": 8.08, "volume_Å3_per_atom": 17.08, "magnetic_order": "none", "dimensions_of_bonding": 3, "is_polar": true, "nearest_neighbours_Å": {"Ru–P": 2.32, "Ru–Ge": 2.42, "Y–Ru": 3.16, "Y–Ge": 3.18}, "neighbours": {"Y1": "8 Ru (4 at 3.16 and 4 at 3.17 Å), 4 Ge at 3.18 Å and 4 P at 3.25 Å [2 more Ge at 3.61 to 3.64 Å]", "Y2": "8 Ge (4 at 3.20 and 4 at 3.24 Å) and 8 Ru (4 at 3.21 and 4 at 3.33 Å) [1 more Ge at 3.66 Å]", "Ru1": "4 Ge at 2.42 Å, 4 Ru at 2.95 Å and 4 Y (2 at 3.17 and 2 at 3.21 Å)", "Ru2": "2 P at 2.32 Å, 2 Ge at 2.44 Å, 4 Ru at 2.95 Å and 4 Y (2 at 3.16 and 2 at 3.33 Å)", "Ge1": "4 Ru at 2.42 Å, 1 Ge at 2.55 Å and 4 Y at 3.20 Å [1 more Y at 3.61 Å]", "Ge2": "4 Ru at 2.44 Å, 1 Ge at 2.55 Å and 4 Y at 3.24 Å [1 more Y at 3.64 Å]", "Ge3": "4 Ru at 2.42 Å, 1 P at 2.52 Å and 4 Y at 3.18 Å [1 more Y at 3.66 Å]", "P": "4 Ru at 2.32 Å, 1 Ge at 2.52 Å and 4 Y at 3.25 Å"}, "lowest_mixture_of_other_formulas": [{"formula": "YRu2Ge2", "space_group": "I4/mmm", "share_of_atoms": 0.5, "formation_energy_eV_per_atom": -0.705, "structure_is_from": "the Materials Project"}, {"formula": "YRu2GeP", "space_group": "I4mm", "share_of_atoms": 0.5, "formation_energy_eV_per_atom": -0.969, "structure_is_from": "OQMD"}], "energy_above_that_mixture_meV_per_atom": 1}, "notes_on_the_results": {"notes": ["Through its 4 P, Y1 shares edges with 4 Y, and corners with 4 Y (Y–P–Y 131°). That count leaves out Ru and Ge.", "The formation energy is relative to hcp Y (ferromagnetic in r²SCAN, unlike the real metal; the moments lower that metal by about 40 meV per Y atom), hcp Ru, diamond Ge and black P (measured enthalpies usually start from red P or else from white P, which lies higher).", "The relaxed crystal is itself among the listed phases, one built by analogy with a form of La₂Ni₄Ge₃P.", "No lower state came from starting with parallel or opposed spins."]}, "run_times": {"relaxation_and_ground_state": ["The learned potential PET-MAD, first guess at the structure, which DFT may not use (10 atoms): 11 s on 4 vCPUs (Intel Xeon).", "r²SCAN single point, 10 runs: from 10 s (10 atoms, 196 k-points, light settings) to 45 s (20 atoms, 98 k-points, spin-polarised, light settings) on 4 vCPUs (AMD EPYC), summing to 3.3 min.", "r²SCAN single point, 2 runs (20 atoms, spin-polarised, light settings): 19 s (100 k-points) and 31 s (108 k-points) on 16 vCPUs (AMD EPYC).", "r²SCAN relaxation (10 atoms, 256 k-points, 5 steps): 12 s on 16 vCPUs (AMD EPYC).", "r²SCAN single point with band energies (10 atoms, 256 k-points, bands at 144 k-points): 14 s on 16 vCPUs (AMD EPYC).", "Together these used 34 vCPU-minutes."]}}